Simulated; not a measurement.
{"formula": "SrCrO4", "space_group": "P2_1/c", "property": "lattice thermal conductivity", "of": {"temperature_K": 300}, "method": {"name": "the phonons' Boltzmann equation with three-phonon, four-phonon and isotope scattering, and wave-like tunnelling between branches, on forces from r²SCAN", "program": "The DFT code, phono3py 4.13 and FourPhonon 1.3, with our own scripts for the force constants", "known_error": "In our test of r²SCAN near 300 K on 7 crystals with such strongly damped phonons, it was typically a factor of 1.4 from the measured value, and mostly too low."}, "notes": ["The conductivity is a mean over directions, for the perfect lattice as it is at 0 K, whether or not that survives to this temperature.", "The force constants were fitted to the forces in 70 randomly displaced supercells, with Born charges found by perturbation theory with r²SCAN.", "The strongest bonds set the cubic forces' share, which says little of a loosely held atom.", "The carriers' medians are weighted by the heat that each mode carries, and that of the free path needn't be the product of the other two. These medians follow whichever modes still carry the heat, so more scattering can raise them.", "Branches are counted from the lowest at each wavevector.", "The phonons' mesh has 245 wavevectors, and a listed mode's share of the heat is that of all its equivalent wavevectors together. The modes nearest Γ also stand for the longer waves that the mesh misses, so their shares, and those of the lowest frequencies, depend on the mesh. The four-phonon rates are sampled at random, so the lifetime and share of a mode that is scattered mostly that way can be far off.", "Tunnelling between branches is in the conductivity, and is left out of the shares of the heat and of the medians.", "The grains' walls are taken to scatter every phonon. The values by axis within one grain have the bulk crystal's tunnelling.", "An element's sites are numbered in the order in which the structure lists them.", "Wavevectors q are in the reciprocal axes of the conventional cell.", "The remaining notes are on the crystal's structure and ground state.", "In a chromate or an alkali metal's vanadate, the gap in r²SCAN can be too wide, as four were by 15 to 23% in our tests."], "caution": "Some of these results are doubtful; see the notes after them.", "values": {"conductivity_W_per_m_K": 1.4, "conductivity_by_axis_W_per_m_K": {"a": 1.6, "b": 1.4, "c": 1.5}, "principal_conductivities_W_per_m_K": [1.3, 1.4, 1.6], "isotopically_pure_conductivity_W_per_m_K": 1.4, "conductivity_in_100_nm_grains_W_per_m_K": 1.3, "conductivity_by_axis_within_one_100_nm_grain_W_per_m_K": {"a": 1.4, "b": 1.3, "c": 1.4}, "frequency_below_which_heat_is_carried_in_100_nm_grains_cm-1": {"50%": 53, "90%": 171}, "percent_of_heat_by_the_lowest_three_branches_in_100_nm_grains": 63, "lattice_thermal_diffusivity_mm2_per_s": 0.67, "isochoric_heat_capacity_MJ_per_m3_K": 2.14, "heat_carriers": {"median_free_path_nm": 7.9, "median_speed_km_per_s": 2.3, "median_lifetime_ps": 2.7, "percent_of_heat_capacity_that_carries_half_the_heat": 0.95}, "frequency_below_which_heat_is_carried_cm-1": {"50%": 48, "90%": 158}, "percent_of_heat_by_frequency_cm-1": {"0 to 50": 51, "50 to 100": 28, "100 to 150": 10, "150 to 200": 4, "200 to 250": 1, "250 to 300": 0, "300 to 350": 0, "350 to 400": 2, "over 400": 4}, "percent_of_heat_by_branch": {"1": 26, "2": 23, "3": 19, "4": 3, "5": 2, "6": 2, "7 to 72": 25}, "modes_that_carry_the_most_heat": [{"branch": 3, "at": "q = (0, 1/7, 0)", "equivalent_wavevectors": 2, "frequency_cm-1": 36, "speed_km_per_s": 5.4, "lifetime_ps": 6.9, "percent_of_heat": 2.7}, {"branch": 3, "at": "q = (1/7, 0, −1/5)", "equivalent_wavevectors": 2, "frequency_cm-1": 43, "speed_km_per_s": 5.2, "lifetime_ps": 5.5, "percent_of_heat": 2.7}, {"branch": 3, "at": "q = (1/7, 1/7, 0)", "equivalent_wavevectors": 4, "frequency_cm-1": 48, "speed_km_per_s": 4.3, "lifetime_ps": 4.8, "percent_of_heat": 2.6}, {"branch": 1, "at": "q = (0, 1/7, 0)", "equivalent_wavevectors": 2, "frequency_cm-1": 13, "speed_km_per_s": 2.0, "lifetime_ps": 46, "percent_of_heat": 2.5}, {"branch": 2, "at": "q = (0, 1/7, 0)", "equivalent_wavevectors": 2, "frequency_cm-1": 18, "speed_km_per_s": 2.8, "lifetime_ps": 23, "percent_of_heat": 2.4}, {"branch": 1, "at": "q = (1/7, 0, −1/5)", "equivalent_wavevectors": 2, "frequency_cm-1": 24, "speed_km_per_s": 2.8, "lifetime_ps": 16, "percent_of_heat": 2.3}, {"branch": 3, "at": "q = (1/7, 1/7, −1/5)", "equivalent_wavevectors": 4, "frequency_cm-1": 53, "speed_km_per_s": 4.5, "lifetime_ps": 3.8, "percent_of_heat": 2.2}, {"branch": 3, "at": "q = (1/7, 0, 0)", "equivalent_wavevectors": 2, "frequency_cm-1": 43, "speed_km_per_s": 5.0, "lifetime_ps": 4.7, "percent_of_heat": 2.2}], "heat_capacity_weighted_anharmonic_linewidth_percent_of_frequency": 4.1, "cubic_forces_at_classical_thermal_displacements_percent_of_harmonic": 14, "four_phonon_percent_of_heat_carrying_phonons_scattering": 21, "tunnelling_percent_of_conductivity": 28}, "structure": {"cell": {"a": 6.734, "b": 7.392, "c": 8.595, "beta": 126.57}, "sites": [["Sr", "4e", 0.1709, 0.1578, 0.2731], ["Cr", "4e", 0.3119, 0.6652, 0.1971], ["O", "4e", 0.1199, 0.6618, 0.6197], ["O", "4e", 0.2003, 0.5046, 0.2568], ["O", "4e", 0.33, 0.6019, 0.0238], ["O", "4e", 0.4071, 0.2202, 0.1217]], "relaxed_in": "r²SCAN", "starting_structure": "a measured one from the Crystallography Open Database"}, "ground_state": {"method": "r²SCAN", "program": "dft", "energy_above_hull_meV_per_atom": 0, "magnetic_order": "none"}, "notes_on_the_results": {"notes": ["The direction of the lowest principal value lies 21° from the normal to a and b.", "The conductivity would be 24% higher without four-phonon scattering, and unchanged in the relaxation-time approximation.", "Our own correction for the longest sound waves, which phono3py's mesh samples poorly, gives 11% of the conductivity.", "Tunnelling isn't calculated again for the mean values without four-phonon scattering, with one isotope of each element and in grains, but is held at 0.40 W/(m K).", "By the fitted force constants, the lowest optical mode at Γ is 61 cm⁻¹, with 62% of its kinetic energy on Sr and 29% on O (11% on O2); and the lowest mode of the waves that double the cell, at q = (0, 0, 1/2), is 40 cm⁻¹, moving the atoms mostly along a, with 54% of its kinetic energy on Sr, 28% on O (10% on O2) and 18% on Cr. Under 40 cm⁻¹ the fit can be off by tens of cm⁻¹, and can hide a weak instability.", "At 300 K its phonons are strongly damped. Heat then also shifts their frequencies, which is left out, and can change the value by a third or more.", "A separate calculation of its harmonic spectrum, by frozen waves, found no imaginary mode at its own wavevectors."]}, "run_times": {"this_property": ["Drawing of randomly displaced supercells: 3 s on 4 vCPUs (Intel Xeon).", "r²SCAN single point, 74 runs: from 9 s (72 atoms, 4 k-points) to 52 s (120 atoms, 2×2×2 k-mesh) on 16 vCPUs, summing to 24 min.", "r²SCAN DFPT permittivity and Born charges with their ground state (24 atoms, 36 k-points, further k-points of its own for the field's response): 33 s on 16 vCPUs (Intel Xeon).", "phono3py and FourPhonon, phonon Boltzmann transport with three-phonon scattering and randomly sampled four-phonon processes, after a fit of force constants to given forces (24 atoms, 245 three-phonon q-points): 6.7 min on 16 vCPUs (AMD EPYC).", "Together these used 8.4 vCPU-hours."]}}